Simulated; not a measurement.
{"material": "TiB₂ on ZnO(10-10)", "family": "contacts to zinc oxide and gallium oxide", "design": {"semiconductor": "ZnO", "face": "(10-10)", "contact": "TiB2"}, "name": "TiB₂ on ZnO(10-10)", "semiconductor": "ZnO", "semiconductor_face": "(10-10)", "contact": "TiB2", "contact_structure": "AlB₂ type", "contact_space_group": "P6/mmm", "spin": "none, so any magnetic order is left out", "terminating_element": null, "segregated_element": null, "method": "Periodic cells of alternating semiconductor and contact, each with two interfaces and its own orientation of the contact, which takes the strain. The learned potential PET-MAD chose each cell's endings and arrangement. Our DFT code then relaxed all but the semiconductor's middle in r²SCAN (PAW, 480 eV). A barrier joins r²SCAN's Fermi level to the bulk's HSE06 band edges through the electrostatic potential in that middle, with spin–orbit coupling in the valence edge. It and the interface energy are means of the cell's two interfaces. The interface energy is against the bulk semiconductor and the strained contact, whose strain energy is the learned potential's, at the chemical potentials given, which are in the middle of any range that is left free, and against the pure element for any added atoms. That with no reservoir has each cell at the potentials that favour it least, of those that the two crystals allow. A relaxation has settled once its forces are under 0.12 eV/Å and the next step promises under 0.03 eV, or once they are under 0.35 eV/Å and two steps have gained under 0.03 eV.", "check_against_measurements": {"summary": "This method failed its comparison with measurements on such contacts. Against published electron barriers of 28 contacts on ZnO and β-Ga₂O₃, it was 0.57 eV off (root mean square), and 0.28 eV too low on average. The difference between two contacts was 0.75 eV off, which is worse than the 0.25 eV of predicting none, as it makes barriers vary with the metal far more than measured ones do. Compounds and interface energies are unchecked. That comparison came before the search was made to favour stoichiometric faces, and a rerun of most of its cases was still worse than predicting none. The calculated gaps of ZnO and β-Ga₂O₃ are only 2.50 and 4.19 eV, against a measured 3.35 (as quoted in Allen's thesis, University of Canterbury, 2008) and 4.88 (as quoted by Mock et al., Physical Review B 96, 245205, 2017), so hole barriers are probably too low. So these values are this method's, and aren't known to be a real contact's.", "properties": {}}, "notes": ["with one cell, the barrier is that of the arrangement found, and another search could give a different one", "every interface is clean and at 0 K; the search lets the outer 3 to 4 Å of each crystal mix, which for a reactive metal can take up most or all of the contact, as that may be only 11 Å thick", "the search is short and can miss the lowest arrangement, and the barriers have no image lowering or band bending", "the k-mesh is shifted to leave out the zone's centre, so states at a band's very edge aren't sampled; a negative barrier means that the Fermi level lies in the band, and its size is rough", "VASP supplied the band edges' small steps from the k-mesh to the true extrema, and the spin–orbit shift", "in choosing the cells, any more or less O than a stoichiometric face has was priced at whichever end of the semiconductor's range of chemical potentials favours it least"], "caution": "Some of these results are doubtful; see the notes after them.", "electron_barrier_eV": 0.0, "hole_barrier_eV": 2.5, "hse06_band_gap_eV": 2.5, "interface_energy_J_per_m2": 0.87, "interface_energy_with_no_reservoir_J_per_m2": 3.23, "values_are": "means over the cells", "cells_without_a_result": 0, "barrier_standard_error_eV": 0.27, "barrier_standard_error_is": "from the 0.27 eV by which such a contact's cells usually scatter", "chemical_potentials_against_the_elements_eV": {"Zn": -1.64, "O": -1.64, "Ti": -1.68, "B": -0.84}, "cells": [{"contact_face": "(11-20)", "contact_strains_percent": [0.5, -0.3], "area_angstrom2": 33.8, "formula": "B30O37Ti18Zn34", "electron_barrier_eV": 0.0, "hole_barrier_eV": 2.5, "interface_energy_J_per_m2": 0.87, "rough_electron_barriers_at_the_semiconductors_upper_and_lower_faces_from_the_field_in_its_middle_eV": [0.17, -0.16], "k_mesh": [6, 6, 1], "largest_force_eV_per_angstrom": 0.106, "relaxation_settled": true, "thickest_mixed_layer_angstrom": 0.4, "contact_atoms": 48, "contact_atoms_over_3.6_angstrom_from_the_semiconductors": 26, "structure_from_the_learned_potential": {"lattice_angstrom": [[3.239, 5.226, 0.0], [-3.239, 5.226, 0.0], [-1.657, -0.618, 37.459]], "species": ["Ti", "Ti", "B", "B", "B", "B", "B", "B", "B", "B", "Ti", "Ti", "Ti", "Ti", "B", "O", "Zn", "O", "Zn", "O", "O", "O", "Zn", "Zn", "Zn", "O", "O", "Zn", "O", "Zn", "O", "Zn", "O", "O", "Zn", "Zn", "Zn", "O", "Zn", "O", "Zn", "O", "Zn", "O", "Zn", "O", "Zn", "O", "Zn", "O", "Zn", "O", "Zn", "O", "Zn", "O", "Zn", "O", "Zn", "O", "Zn", "O", "Zn", "O", "Zn", "O", "Zn", "O", "Zn", "Zn", "O", "O", "Zn", "O", "O", "Zn", "O", "Zn", "Zn", "O", "O", "O", "Zn", "Zn", "B", "Ti", "Ti", "O", "O", "Ti", "Ti", "B", "B", "B", "B", "B", "B", "B", "B", "Ti", "Ti", "Ti", "Ti", "B", "B", "B", "B", "Ti", "Ti", "B", "B", "B", "B", "Ti", "Ti", "B", "B", "B", "B"], "cartesian_positions_angstrom": [[0.034, 0.628, -16.338], [0.045, 5.867, -16.32], [1.668, 7.603, -16.313], [-1.592, 7.608, -16.309], [1.652, 4.106, -16.306], [-1.572, 4.109, -16.299], [1.68, 6.689, -14.878], [-1.623, 6.731, -14.86], [-1.577, 5.03, -14.831], [1.679, 4.972, -14.832], [-0.003, 3.24, -14.711], [0.064, 8.451, -14.701], [-0.013, 0.597, -13.368], [0.151, 5.932, -13.336], [-1.437, 4.376, -13.286], [-0.105, 7.77, -12.735], [1.269, 2.936, -12.249], [-1.607, 5.354, -12.204], [-1.374, 2.656, -12.082], [1.746, 5.828, -12.058], [1.572, 3.213, -10.319], [-1.596, 3.129, -10.217], [1.631, 5.178, -10.163], [-1.612, 5.083, -10.155], [-0.047, 7.789, -9.378], [-0.013, 5.814, -9.345], [0.031, 0.567, -9.321], [0.032, 2.54, -9.276], [-0.012, 8.424, -7.514], [-0.0, 5.204, -7.429], [0.005, 3.225, -7.461], [0.002, 10.399, -7.412], [1.622, 5.842, -6.544], [-1.62, 5.837, -6.536], [1.608, 7.823, -6.537], [-1.614, 7.817, -6.518], [1.619, 5.23, -4.648], [1.621, 3.25, -4.68], [-1.619, 5.222, -4.644], [-1.622, 3.243, -4.688], [0.0, 2.62, -3.74], [0.0, 0.64, -3.74], [0.0, 7.846, -3.74], [0.0, 5.866, -3.74], [0.0, 0.008, -1.87], [0.0, 8.479, -1.87], [0.0, 5.233, -1.87], [0.0, 3.253, -1.87], [1.619, 2.62, -0.935], [-1.619, 5.866, -0.935], [-1.619, 2.62, -0.935], [1.619, 5.866, -0.935], [-1.619, 5.233, 0.935], [-1.619, 3.253, 0.935], [1.619, 5.233, 0.935], [1.619, 3.253, 0.935], [0.0, 7.846, 1.87], [0.0, 5.866, 1.87], [0.0, 2.62, 1.87], [0.0, 0.64, 1.87], [0.0, 5.233, 3.74], [0.0, 3.253, 3.74], [0.0, 0.008, 3.74], [0.0, 8.479, 3.74], [-1.626, 2.619, 4.657], [1.618, 5.863, 4.679], [1.626, 2.619, 4.657], [-1.618, 5.863, 4.678], [1.601, 5.214, 6.522], [-1.601, 5.215, 6.522], [-1.644, 3.238, 6.542], [1.649, 3.238, 6.542], [0.002, 2.584, 7.375], [0.0, 0.601, 7.461], [0.0, 5.871, 7.499], [0.002, 7.855, 7.534], [0.004, 3.266, 9.195], [0.003, 10.389, 9.264], [0.002, 5.236, 9.325], [0.005, 8.423, 9.48], [1.677, 5.91, 10.274], [-1.673, 5.909, 10.275], [1.499, 2.756, 10.422], [-1.491, 2.757, 10.425], [0.003, 3.6, 12.025], [1.552, 5.264, 12.081], [-1.543, 5.266, 12.084], [-0.001, 9.274, 12.138], [0.008, 6.727, 12.355], [-1.628, 7.847, 13.54], [1.634, 7.844, 13.543], [0.004, 9.693, 13.559], [0.002, 0.944, 13.577], [0.003, 4.331, 13.587], [0.003, 6.053, 13.66], [0.001, 8.718, 15.029], [0.001, 1.768, 15.076], [0.0, 6.989, 15.086], [0.001, 3.496, 15.096], [-1.629, 5.243, 15.074], [1.633, 5.242, 15.075], [1.621, 7.856, 16.589], [-1.618, 7.856, 16.589], [0.001, 4.372, 16.598], [0.001, 9.594, 16.574], [0.0, 6.116, 16.593], [0.001, 0.885, 16.599], [1.623, 5.241, 18.1], [-1.62, 5.242, 18.102], [0.001, 1.757, 18.109], [0.0, 6.983, 18.106], [0.0, 3.498, 18.111], [0.0, 8.724, 18.103], [-1.619, 7.85, 19.633], [1.62, 7.856, 19.625], [0.002, 9.595, 19.624], [0.001, 4.367, 19.62], [-0.001, 0.888, 19.617], [-0.0, 6.112, 19.61]]}, "structure_relaxed_in_r2scan": {"lattice_angstrom": [[3.239, 5.226, 0.0], [-3.239, 5.226, 0.0], [-1.664, -0.631, 37.428]], "species": ["Ti", "Ti", "B", "B", "B", "B", "B", "B", "B", "B", "Ti", "Ti", "Ti", "Ti", "B", "O", "Zn", "O", "Zn", "O", "O", "O", "Zn", "Zn", "Zn", "O", "O", "Zn", "O", "Zn", "O", "Zn", "O", "O", "Zn", "Zn", "Zn", "O", "Zn", "O", "Zn", "O", "Zn", "O", "Zn", "O", "Zn", "O", "Zn", "O", "Zn", "O", "Zn", "O", "Zn", "O", "Zn", "O", "Zn", "O", "Zn", "O", "Zn", "O", "Zn", "O", "Zn", "O", "Zn", "Zn", "O", "O", "Zn", "O", "O", "Zn", "O", "Zn", "Zn", "O", "O", "O", "Zn", "Zn", "B", "Ti", "Ti", "O", "O", "Ti", "Ti", "B", "B", "B", "B", "B", "B", "B", "B", "Ti", "Ti", "Ti", "Ti", "B", "B", "B", "B", "Ti", "Ti", "B", "B", "B", "B", "Ti", "Ti", "B", "B", "B", "B"], "cartesian_positions_angstrom": [[0.034, 0.645, -16.326], [0.057, 5.881, -16.32], [1.68, 7.621, -16.304], [-1.583, 7.624, -16.311], [1.671, 4.122, -16.313], [-1.58, 4.129, -16.29], [1.68, 6.713, -14.85], [-1.613, 6.751, -14.877], [-1.554, 5.059, -14.817], [1.674, 4.986, -14.837], [0.003, 3.251, -14.717], [0.091, 8.469, -14.686], [-0.01, 0.612, -13.367], [0.176, 5.937, -13.358], [-1.44, 4.431, -13.259], [-0.106, 7.763, -12.708], [1.282, 2.929, -12.28], [-1.622, 5.418, -12.168], [-1.384, 2.665, -12.145], [1.746, 5.798, -12.042], [1.549, 3.218, -10.314], [-1.608, 3.136, -10.229], [1.62, 5.184, -10.183], [-1.626, 5.091, -10.186], [-0.058, 7.791, -9.413], [-0.028, 5.815, -9.336], [0.022, 0.569, -9.307], [0.011, 2.545, -9.295], [-0.017, 8.42, -7.51], [-0.006, 5.204, -7.451], [-0.003, 3.224, -7.452], [-0.002, 10.394, -7.432], [1.617, 5.839, -6.539], [-1.625, 5.835, -6.528], [1.602, 7.819, -6.549], [-1.62, 7.815, -6.531], [1.619, 5.227, -4.663], [1.621, 3.247, -4.672], [-1.619, 5.219, -4.656], [-1.622, 3.24, -4.68], [0.0, 2.62, -3.74], [0.0, 0.64, -3.74], [0.0, 7.846, -3.74], [0.0, 5.866, -3.74], [0.0, 0.008, -1.87], [0.0, 8.479, -1.87], [0.0, 5.233, -1.87], [0.0, 3.253, -1.87], [1.619, 2.62, -0.935], [-1.619, 5.866, -0.935], [-1.619, 2.62, -0.935], [1.619, 5.866, -0.935], [-1.619, 5.233, 0.935], [-1.619, 3.253, 0.935], [1.619, 5.233, 0.935], [1.619, 3.253, 0.935], [0.0, 7.846, 1.87], [0.0, 5.866, 1.87], [0.0, 2.62, 1.87], [0.0, 0.64, 1.87], [0.0, 5.233, 3.74], [0.0, 3.253, 3.74], [0.0, 0.008, 3.74], [0.0, 8.479, 3.74], [-1.627, 2.616, 4.672], [1.618, 5.862, 4.669], [1.628, 2.616, 4.672], [-1.618, 5.862, 4.669], [1.598, 5.212, 6.534], [-1.597, 5.212, 6.534], [-1.648, 3.237, 6.533], [1.65, 3.237, 6.533], [0.001, 2.575, 7.392], [0.0, 0.594, 7.449], [0.0, 5.884, 7.479], [0.001, 7.863, 7.566], [0.002, 3.3, 9.166], [0.0, 10.405, 9.292], [0.001, 5.267, 9.347], [0.002, 8.433, 9.478], [1.676, 5.929, 10.262], [-1.674, 5.929, 10.261], [1.468, 2.761, 10.429], [-1.465, 2.761, 10.431], [-0.001, 3.599, 12.017], [1.546, 5.271, 12.106], [-1.544, 5.27, 12.104], [-0.0, 9.291, 12.134], [-0.003, 6.75, 12.387], [-1.614, 7.848, 13.564], [1.617, 7.846, 13.568], [0.003, 9.705, 13.56], [0.005, 0.95, 13.59], [0.002, 4.318, 13.576], [0.002, 6.053, 13.675], [0.002, 8.719, 15.036], [0.003, 1.774, 15.08], [0.002, 6.984, 15.103], [0.001, 3.497, 15.097], [-1.636, 5.242, 15.069], [1.64, 5.242, 15.067], [1.624, 7.855, 16.576], [-1.619, 7.857, 16.579], [0.001, 4.371, 16.589], [0.002, 9.596, 16.572], [0.001, 6.112, 16.594], [-0.001, 0.891, 16.593], [1.624, 5.242, 18.095], [-1.621, 5.241, 18.097], [0.004, 1.753, 18.098], [0.004, 6.982, 18.094], [-0.001, 3.504, 18.096], [0.002, 8.731, 18.095], [-1.62, 7.856, 19.619], [1.619, 7.858, 19.61], [0.005, 9.599, 19.609], [0.005, 4.372, 19.598], [-0.002, 0.888, 19.598], [0.001, 6.116, 19.599]]}}], "notes_on_the_results": {"notes": ["in cell 1 the two interfaces together hold much more O than the semiconductor's formula gives, as the search could add and remove atoms; a real contact with less O to draw on could have another barrier", "at electron barriers under 0.37 eV the Fermi level is inside r²SCAN's own conduction band, whose electrons may hold the barrier up", "the search could add or remove atoms at the chemical potentials given, as if from a reservoir, and the interface energy includes what that gained; had the two crystals been their only source, with pure elements left over, the same cells would give 3.23 J/m², or less if those elements reacted in turn"]}, "run_times": ["structure search with the learned potential PET-MAD, 2 runs (118 to 119 atoms): 358 to 628 s each on 16 vCPUs (AMD EPYC, Intel Xeon).", "r²SCAN relaxation in our DFT code (119 atoms): 50 s on 16 vCPUs (AMD EPYC).", "r²SCAN single point in our DFT code (119 atoms): 338 s on 16 vCPUs (AMD EPYC)."]}